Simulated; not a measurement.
{"formula": "RbHf2(PO4)3", "space_group": "R-3c", "property": "infrared spectrum", "method": {"name": "r²SCAN, from the harmonic vibrations at Γ and the Born charges", "program": "dft", "known_error": "In our tests of r²SCAN on 200 measured infrared and Raman lines of 41 crystals, half of the frequencies were within 1.6% and nine in ten within 7%, soft ones worst, but no intensity was compared with a measurement."}, "notes": ["By symmetry, the optical modes are 8A1g + 17Eg, seen in Raman spectra alone; 9A2u + 18Eu, seen in infrared spectra alone; and 9A1u + 9A2g, seen in neither.", "Only a few kinds of bond are examined in naming a mode's motion, so it may also stretch others.", "The lines are at their harmonic, transverse frequencies. Stability away from Γ wasn't calculated. Intensities are areas, averaged over directions and for a mole of the formula as it's written. A relative one has the largest as 100, and is null where symmetry forbids the line. Brackets give the direction of the field that is absorbed. Only the main shares of the kinetic energy are given.", "The values leave out spin–orbit coupling.", "The remaining notes are on the crystal's structure and ground state.", "The gap in r²SCAN is typically 20 to 30% too narrow, by our tests."], "structure": {"cell": {"a": 8.658, "c": 24.414}, "sites": [["Rb", "6b", 0, 0, 0], ["Hf", "12c", 0, 0, 0.1513], ["P", "18e", 0.2847, 0, 0.25], ["O", "36f", 0.0262, 0.2011, 0.9001], ["O", "36f", 0.0562, 0.2145, 0.2008]], "relaxed_in": "r²SCAN", "starting_structure": "a calculated one from the Materials Cloud three-dimensional crystals database, as copied in the data set Massive Atomic Diversity"}, "values": {"infrared_active_lines": 27, "strongest_line_cm-1": 1014, "its_intensity_km_per_mol": 8608, "total_intensity_km_per_mol": 19293, "highest_polar_longitudinal_frequency_cm-1": 1223, "lines": [{"frequency_cm-1": 44, "symmetry": "Eu (⊥ c)", "relative_intensity": 0, "raman_active": false, "kinetic_energy": "Rb 95%"}, {"frequency_cm-1": 50, "symmetry": "A2g", "relative_intensity": null, "raman_active": false, "kinetic_energy": "O 91%", "motion": "turns PO₄ groups"}, {"frequency_cm-1": 52, "symmetry": "Eu (⊥ c)", "relative_intensity": 0, "raman_active": false, "kinetic_energy": "Rb 89%"}, {"frequency_cm-1": 82, "symmetry": "Eg", "relative_intensity": null, "raman_active": true, "kinetic_energy": "O 81%", "motion": "turns PO₄ groups"}, {"frequency_cm-1": 104, "symmetry": "A1g", "relative_intensity": null, "raman_active": true, "kinetic_energy": "Hf 75%, O 21%"}, {"frequency_cm-1": 107, "symmetry": "Eg", "relative_intensity": null, "raman_active": true, "kinetic_energy": "Hf 67%, O 21%"}, {"frequency_cm-1": 110, "symmetry": "A1u", "relative_intensity": null, "raman_active": false, "kinetic_energy": "Rb 83%"}, {"frequency_cm-1": 111, "symmetry": "Eu (⊥ c)", "relative_intensity": 0, "raman_active": false, "kinetic_energy": "O 70%, Hf 23%", "motion": "turns PO₄ groups"}, {"frequency_cm-1": 123, "symmetry": "Eg", "relative_intensity": null, "raman_active": true, "kinetic_energy": "O 75%, Hf 21%", "motion": "turns PO₄ groups"}, {"frequency_cm-1": 125, "symmetry": "A2u (∥ c)", "relative_intensity": 0, "raman_active": false, "kinetic_energy": "Rb 68%, O 20%"}, {"frequency_cm-1": 138, "symmetry": "A2u (∥ c)", "relative_intensity": 0, "raman_active": false, "kinetic_energy": "O 87%", "motion": "turns PO₄ groups"}, {"frequency_cm-1": 140, "symmetry": "Eu (⊥ c)", "relative_intensity": 0, "raman_active": false, "kinetic_energy": "Hf 50%, O 35%"}, {"frequency_cm-1": 140, "symmetry": "A2g", "relative_intensity": null, "raman_active": false, "kinetic_energy": "Hf 68%, O 19%"}, {"frequency_cm-1": 154, "symmetry": "A2u (∥ c)", "relative_intensity": 1, "raman_active": false, "kinetic_energy": "O 62%, P 24%", "motion": "shifts PO₄ groups"}, {"frequency_cm-1": 155, "symmetry": "A1g", "relative_intensity": null, "raman_active": true, "kinetic_energy": "O 83%", "motion": "turns PO₄ groups"}, {"frequency_cm-1": 155, "symmetry": "Eg", "relative_intensity": null, "raman_active": true, "kinetic_energy": "O 47%, Hf 34%, P 19%", "motion": "shifts PO₄ groups"}, {"frequency_cm-1": 166, "symmetry": "Eg", "relative_intensity": null, "raman_active": true, "kinetic_energy": "O 80%"}, {"frequency_cm-1": 175, "symmetry": "A1u", "relative_intensity": null, "raman_active": false, "kinetic_energy": "O 75%", "motion": "turns PO₄ groups"}, {"frequency_cm-1": 190, "symmetry": "A2g", "relative_intensity": null, "raman_active": false, "kinetic_energy": "O 81%", "motion": "shifts PO₄ groups"}, {"frequency_cm-1": 196, "symmetry": "Eu (⊥ c)", "relative_intensity": 4, "raman_active": false, "kinetic_energy": "O 82%", "motion": "turns PO₄ groups"}, {"frequency_cm-1": 208, "symmetry": "A1u", "relative_intensity": null, "raman_active": false, "kinetic_energy": "Hf 82%"}, {"frequency_cm-1": 208, "symmetry": "Eu (⊥ c)", "relative_intensity": 4, "raman_active": false, "kinetic_energy": "O 66%, Hf 28%"}, {"frequency_cm-1": 216, "symmetry": "A2g", "relative_intensity": null, "raman_active": false, "kinetic_energy": "O 71%"}, {"frequency_cm-1": 219, "symmetry": "Eu (⊥ c)", "relative_intensity": 1, "raman_active": false, "kinetic_energy": "O 86%", "motion": "turns PO₄ groups"}, {"frequency_cm-1": 223, "symmetry": "A2u (∥ c)", "relative_intensity": 5, "raman_active": false, "kinetic_energy": "O 75%, Hf 20%"}, {"frequency_cm-1": 228, "symmetry": "Eg", "relative_intensity": null, "raman_active": true, "kinetic_energy": "O 63%, Hf 34%"}, {"frequency_cm-1": 274, "symmetry": "A1g", "relative_intensity": null, "raman_active": true, "kinetic_energy": "O 77%, Hf 17%"}, {"frequency_cm-1": 291, "symmetry": "Eu (⊥ c)", "relative_intensity": 17, "raman_active": false, "kinetic_energy": "O 76%, Hf 15%"}, {"frequency_cm-1": 292, "symmetry": "Eg", "relative_intensity": null, "raman_active": true, "kinetic_energy": "O 85%", "motion": "shifts PO₄ groups"}, {"frequency_cm-1": 295, "symmetry": "A1u", "relative_intensity": null, "raman_active": false, "kinetic_energy": "O 87%"}, {"frequency_cm-1": 300, "symmetry": "Eu (⊥ c)", "relative_intensity": 0, "raman_active": false, "kinetic_energy": "O 86%", "motion": "shifts PO₄ groups"}, {"frequency_cm-1": 300, "symmetry": "A2u (∥ c)", "relative_intensity": 12, "raman_active": false, "kinetic_energy": "O 85%"}, {"frequency_cm-1": 309, "symmetry": "Eg", "relative_intensity": null, "raman_active": true, "kinetic_energy": "O 79%", "motion": "shifts PO₄ groups"}, {"frequency_cm-1": 369, "symmetry": "A2g", "relative_intensity": null, "raman_active": false, "kinetic_energy": "O 82%, P 18%", "motion": "shifts PO₄ groups"}, {"frequency_cm-1": 377, "symmetry": "Eu (⊥ c)", "relative_intensity": 1, "raman_active": false, "kinetic_energy": "O 99%", "motion": "bends PO₄ groups"}, {"frequency_cm-1": 395, "symmetry": "Eg", "relative_intensity": null, "raman_active": true, "kinetic_energy": "O 98%", "motion": "bends PO₄ groups"}, {"frequency_cm-1": 418, "symmetry": "A1g", "relative_intensity": null, "raman_active": true, "kinetic_energy": "O 98%", "motion": "bends PO₄ groups"}, {"frequency_cm-1": 420, "symmetry": "Eu (⊥ c)", "relative_intensity": 1, "raman_active": false, "kinetic_energy": "O 99%", "motion": "bends PO₄ groups"}, {"frequency_cm-1": 422, "symmetry": "A1u", "relative_intensity": null, "raman_active": false, "kinetic_energy": "O 96%", "motion": "bends PO₄ groups"}, {"frequency_cm-1": 435, "symmetry": "Eg", "relative_intensity": null, "raman_active": true, "kinetic_energy": "O 99%", "motion": "bends PO₄ groups"}, {"frequency_cm-1": 439, "symmetry": "A1g", "relative_intensity": null, "raman_active": true, "kinetic_energy": "O 97%", "motion": "bends PO₄ groups"}, {"frequency_cm-1": 442, "symmetry": "A1u", "relative_intensity": null, "raman_active": false, "kinetic_energy": "O 95%", "motion": "bends PO₄ groups"}, {"frequency_cm-1": 551, "symmetry": "Eu (⊥ c)", "relative_intensity": 0, "raman_active": false, "kinetic_energy": "O 55%, P 43%", "motion": "bends PO₄ groups"}, {"frequency_cm-1": 552, "symmetry": "A2u (∥ c)", "relative_intensity": 0, "raman_active": false, "kinetic_energy": "O 54%, P 43%", "motion": "bends PO₄ groups"}, {"frequency_cm-1": 554, "symmetry": "Eg", "relative_intensity": null, "raman_active": true, "kinetic_energy": "O 58%, P 42%", "motion": "bends PO₄ groups"}, {"frequency_cm-1": 559, "symmetry": "Eu (⊥ c)", "relative_intensity": 1, "raman_active": false, "kinetic_energy": "O 59%, P 39%", "motion": "bends PO₄ groups"}, {"frequency_cm-1": 568, "symmetry": "A2g", "relative_intensity": null, "raman_active": false, "kinetic_energy": "O 60%, P 40%", "motion": "bends PO₄ groups"}, {"frequency_cm-1": 572, "symmetry": "A1u", "relative_intensity": null, "raman_active": false, "kinetic_energy": "O 59%, P 41%", "motion": "bends PO₄ groups"}, {"frequency_cm-1": 576, "symmetry": "Eg", "relative_intensity": null, "raman_active": true, "kinetic_energy": "O 64%, P 33%", "motion": "bends PO₄ groups"}, {"frequency_cm-1": 577, "symmetry": "A1g", "relative_intensity": null, "raman_active": true, "kinetic_energy": "O 65%, P 32%", "motion": "bends PO₄ groups"}, {"frequency_cm-1": 633, "symmetry": "A2u (∥ c)", "relative_intensity": 2, "raman_active": false, "kinetic_energy": "O 61%, P 39%", "motion": "bends PO₄ groups"}, {"frequency_cm-1": 633, "symmetry": "Eg", "relative_intensity": null, "raman_active": true, "kinetic_energy": "O 66%, P 33%", "motion": "bends PO₄ groups"}, {"frequency_cm-1": 639, "symmetry": "Eu (⊥ c)", "relative_intensity": 1, "raman_active": false, "kinetic_energy": "O 69%, P 29%", "motion": "bends PO₄ groups"}, {"frequency_cm-1": 648, "symmetry": "A2g", "relative_intensity": null, "raman_active": false, "kinetic_energy": "O 70%, P 27%", "motion": "bends PO₄ groups"}, {"frequency_cm-1": 1014, "symmetry": "Eu (⊥ c)", "relative_intensity": 100, "raman_active": false, "kinetic_energy": "O 62%, P 38%", "motion": "stretches P–O antisymmetrically"}, {"frequency_cm-1": 1025, "symmetry": "Eg", "relative_intensity": null, "raman_active": true, "kinetic_energy": "O 62%, P 38%", "motion": "stretches P–O antisymmetrically"}, {"frequency_cm-1": 1026, "symmetry": "Eu (⊥ c)", "relative_intensity": 14, "raman_active": false, "kinetic_energy": "O 63%, P 37%", "motion": "stretches P–O antisymmetrically"}, {"frequency_cm-1": 1026, "symmetry": "A1g", "relative_intensity": null, "raman_active": true, "kinetic_energy": "O 61%, P 39%", "motion": "stretches P–O antisymmetrically"}, {"frequency_cm-1": 1028, "symmetry": "Eg", "relative_intensity": null, "raman_active": true, "kinetic_energy": "O 63%, P 37%", "motion": "stretches P–O antisymmetrically"}, {"frequency_cm-1": 1034, "symmetry": "A2u (∥ c)", "relative_intensity": 53, "raman_active": false, "kinetic_energy": "O 61%, P 39%", "motion": "stretches P–O antisymmetrically"}, {"frequency_cm-1": 1037, "symmetry": "Eg", "relative_intensity": null, "raman_active": true, "kinetic_energy": "O 73%, P 27%", "motion": "stretches P–O antisymmetrically"}, {"frequency_cm-1": 1040, "symmetry": "A2g", "relative_intensity": null, "raman_active": false, "kinetic_energy": "O 61%, P 39%", "motion": "stretches P–O antisymmetrically"}, {"frequency_cm-1": 1046, "symmetry": "Eu (⊥ c)", "relative_intensity": 0, "raman_active": false, "kinetic_energy": "O 65%, P 35%", "motion": "stretches P–O antisymmetrically"}, {"frequency_cm-1": 1059, "symmetry": "A1u", "relative_intensity": null, "raman_active": false, "kinetic_energy": "O 99%", "motion": "stretches P–O symmetrically"}, {"frequency_cm-1": 1061, "symmetry": "Eu (⊥ c)", "relative_intensity": 0, "raman_active": false, "kinetic_energy": "O 96%", "motion": "stretches P–O"}, {"frequency_cm-1": 1061, "symmetry": "Eg", "relative_intensity": null, "raman_active": true, "kinetic_energy": "O 89%", "motion": "stretches P–O"}, {"frequency_cm-1": 1089, "symmetry": "A1g", "relative_intensity": null, "raman_active": true, "kinetic_energy": "O 99%", "motion": "stretches P–O symmetrically"}, {"frequency_cm-1": 1199, "symmetry": "A2u (∥ c)", "relative_intensity": 2, "raman_active": false, "kinetic_energy": "O 69%, P 31%", "motion": "stretches P–O antisymmetrically"}, {"frequency_cm-1": 1208, "symmetry": "A1u", "relative_intensity": null, "raman_active": false, "kinetic_energy": "O 67%, P 33%", "motion": "stretches P–O antisymmetrically"}, {"frequency_cm-1": 1229, "symmetry": "A2g", "relative_intensity": null, "raman_active": false, "kinetic_energy": "O 65%, P 35%", "motion": "stretches P–O antisymmetrically"}]}, "ground_state": {"method": "r²SCAN", "program": "dft", "energy_above_hull_meV_per_atom": 0, "magnetic_order": "none"}, "notes_on_the_results": {"notes": ["The Born charges, as means over directions and each element's atoms, are 1.27 for Rb, 5.47 for Hf, 4.23 for P and −2.08 for O. A line's dipole needn't follow from the mean Born charges, since their principal values run from −4.10 to −1.07 for O."]}, "run_times": {"this_property": ["r²SCAN DFPT Γ-point phonons, permittivity and Born charges with their ground state (36 atoms, 25 k-points, further k-points of its own for the field's response): 3.2 min on 16 vCPUs (Intel Xeon)."]}}